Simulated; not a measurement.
{"formula": "AgF", "space_group": "P6_3/mmc", "property": "effective masses", "method": {"name": "r²SCAN without spin–orbit coupling or phonons, as the bare bands' conductivity masses, averaged over each edge's carriers at 300 K", "program": "The DFT code and BoltzTraP2 26.3.1"}, "notes": ["A carrier's mass is the harmonic mean over directions.", "The distance to the next band is the least at one k-point, among the states within 0.1 eV of the edge.", "Spin–orbit coupling splits a degenerate valence top, and can make the holes' density-of-states mass lighter.", "The remaining notes are on the crystal's structure and ground state.", "A crystal with this formula and space group has been made, but this one began from another, predicted structure, and needn't have the same arrangement of atoms.", "r²SCAN puts Cu's and Ag's filled d levels too high, so such a compound's gap is typically 1 to 2 eV too narrow, and can close."], "caution": "Some of these results are doubtful; see the notes after them.", "values": {"electron_mass_mₑ": 0.44, "electron_masses_by_direction_mₑ": {"in the ab plane": 0.44, "along c": 0.46}, "electron_density_of_states_mass_mₑ": 0.43, "effective_density_of_conduction_states_at_300_K_per_cm3": 7.2e+18, "conduction_bottom_at": "Γ", "distance_to_the_next_conduction_band_eV": "over 5", "hole_mass_mₑ": 2.0, "hole_masses_by_direction_mₑ": {"in the ab plane": 8.1, "along c": 0.78}, "hole_density_of_states_mass_mₑ": 9.0, "effective_density_of_valence_states_at_300_K_per_cm3": 6.8e+20, "valence_top_at": "H", "distance_to_the_next_valence_band_eV": 0.0}, "structure": {"cell": {"a": 4.117, "c": 4.861}, "sites": [["Ag", "2c", "1/3", "2/3", 0.25], ["F", "2d", "1/3", "2/3", 0.75]], "relaxed_in": "r²SCAN", "starting_structure": "a calculated one from the Alexandria database"}, "ground_state": {"method": "r²SCAN", "program": "dft", "energy_above_hull_meV_per_atom": 98, "magnetic_order": "none"}, "notes_on_the_results": {"notes": ["Electrons, whose edge lies at Γ: 0.44 mₑ in the ab plane and 0.46 along c, with a harmonic mean of 0.44. Their density-of-states mass, with all bands and valleys, is 0.43 mₑ. At the edge's own wavevector, the next band lies 6.06 eV higher. Among the states within 0.1 eV of the edge, that vertical distance falls to about 5.68 eV.", "Two bands meet at the valence top, to within 5 meV.", "The gap of these bands, 0.23 eV, is well under HSE06's with spin–orbit coupling, 1.66, so their edges may be other states than the real ones, or have other shapes.", "The remaining notes are on the crystal's structure and ground state.", "The crystal lies 98 meV per atom above another structure of this formula, one from our own calculations in space group P6_3/mmc too but with its atoms arranged differently.", "Another structure of this formula, a measured one (COD 9008598) in space group Fm-3m, lies 78 meV per atom below the crystal."], "on_the_method": {"known_error": "These bands' gap is far from HSE06's, which our tests don't cover, and a light band's mass can then be off by a factor of two or more."}}, "run_times": {"this_property": ["r²SCAN single point with band energies, 5 runs (4 atoms, 448 k-points): from 9 s (bands at 70 k-points) to 19 s (bands at 320 k-points) on 4 vCPUs (Intel Xeon), summing to 71 s.", "BoltzTraP2, band interpolation and Boltzmann transport (4 atoms, 5 bands, 492 irreducible k-points): 12 s on 4 vCPUs (Intel Xeon).", "Together these used 5.5 vCPU-minutes."]}}